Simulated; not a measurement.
{"title": "Electromigration: the electrons' wind on Si as it jumps into a vacancy of IrSi", "method": "Plane-wave PAW DFT, at 570 eV with a Fermi–Dirac smearing of 0.1 eV and no spin–orbit coupling, in a cell of 128 sites at the cold lattice. r²SCAN relaxed this named jump's ends, from shaken starts, and its path, by a nudged elastic band of five images that also tried three routes to the side, and searched its start and top for lower electronic states. Other routes through the crystal weren't searched here. On a spline through that band, and with no further relaxation, 15 images gave self-consistent Hamiltonians on 4×4×4 k-points, which the program projected on s, p and d orbitals on 2×2×2. The highest energy is that of a parabola through the top three. The wind is from our own script, and not from that program. It sets each Hamiltonian into the infinite crystal, solves for the scattered waves at the Fermi level (broadened by 0.06 eV) to all orders, fills them as a current would with one relaxation time for all, and sums their work on the atom and its yielding neighbours. Between images it interpolates the Hamiltonians by a cubic, and takes more points of that wherever the force peaks. PBEsol, RPBE and LAK take the same path, scaled to each one's own volume of the crystal, and start from the same spin state. This is a jump in the bulk, whereas atoms in a thin line mostly move along its boundaries and faces. LAK's energies aren't given.", "our tests": "From cells of 64 sites to ones of 108 or 125, r²SCAN's K changed by 1 to 11% for the own atoms of Al, Cu and Mo, by 9 µΩ·cm (over half of a value near zero) for Rh's, and by 40% for Ni in NiAl. From about 100 sites to twice as many, it changed by 7% for that jump and by 4% for one of Al in CuAl2. Twice as many images changed it by 2% or less for Mn in Cu and Nb in Al3Nb, by 3 and 12 µΩ·cm (17% and nearly all, of values near zero) for Ir in IrAl and Rh in RhSi, and by 6 to 48% for Co in Cu, Rh, Ir, W and Co2Si, whose electronic state seems to switch on the way. A band of 11 images changed it by at most 5% in five crooked jumps, and twice the broadening raised Mo's by 11%. On unrelaxed jumps in PBEsol, a rough second route through the program's own linear response gave the force at the top within about 15% in Cu and Al and 35% in Mo. The single relaxation time is untested, and matters most where electrons and holes nearly cancel.", "lab check": "This method missed its lab check. Against 14 firmly measured effective charges times resistivities, nearly all in noble or simple metals, the main method had the wrong sign in 1 (sodium, whose cold cell distorted), and erred by a factor of 1.7 on average, with a wrong sign counted as tenfold. Against 14 less certain ones it had the wrong sign in 4, and the factor was 3.3. In transition metals its sign was wrong in 3 of 4. Most measurements include the direct force, and laboratories differ severalfold. We found none for Ru, Mo, Rh, Ir, W or a compound.", "host": {"formula": "IrSi", "structure": "MnP type", "space group": "Pnma (62)", "a, b and c in r²SCAN, Å": [5.538, 3.266, 6.258]}, "jump": {"sites": "from the Si site to another", "length, Å": 2.71, "in units of a, b and c": [-0.36, -0.5, -0.13], "its path, in r²SCAN": "With its copies this jump leads only along chains. By itself it then carries matter only that way, so K along the jump needn't be that of the drift."}, "result": {"about": "K is the current's work over the whole jump, divided by the jump's length, the charge e and the current density. It's negative where the atom is pushed along the electrons' flow, towards the anode, and K over the metal's resistivity is the wind's part of this jump's effective charge Z*. The field's direct force isn't in it. An element's measured Z* combines all the jumps that carry it through the crystal, and a solute's also has the flow of vacancies around it.", "the wind's coefficient K, in µΩ·cm, for a current along the jump": {"r²SCAN": 361, "PBEsol": 325, "RPBE": 321, "LAK": 404}, "K with the Fermi level 0.05 eV lower and higher, in r²SCAN": [294, 379], "direction": "As calculated, with the current along the jump, the wind pushes it against the electrons' flow in each method, and their range is 24% of their mean. K's real sign may be the opposite, since this method often had the wrong sign against the few, uncertain measurements in transition metals. This record's doubts may reach the sign too.", "K for other currents, over the jump's length in their direction, in r²SCAN": {"along a": 202, "along b": 622}, "the size of its mean force at 10 MA/cm², in r²SCAN, eV/µm": 0.36, "the highest energy over the start, with no current, eV": {"r²SCAN": 1.2, "PBEsol": 1.15, "RPBE": 1.1}, "rates": {"about": "The common logarithm of (kT/h) exp(−E/kT), per second, for this jump once the vacancy is there, with the highest energy as E. The prefactor is assumed, so it may be a power of ten or two off. In our tests, larger cells changed such barriers by up to 7%, or by up to about 2.5 powers of ten at 105 °C.", "105 °C": {"r²SCAN": -3.1, "PBEsol": -2.4, "RPBE": -1.8}, "400 °C": {"r²SCAN": 4.2, "PBEsol": 4.5, "RPBE": 4.9}}}, "along the path, in r²SCAN": {"the atom's progress along the jump at each image, Å": [0.18, 0.15, 0.19, 0.35, 0.59, 0.86, 1.15, 1.47, 1.8, 2.11, 2.36, 2.53, 2.6, 2.61, 2.58], "energy at each image, eV": [0.0, 0.02, 0.03, 0.1, 0.41, 0.89, 1.19, 1.09, 0.86, 0.65, 0.3, 0.08, 0.07, 0.04, 0.0], "K in each stretch between images, µΩ·cm (none where the atom advances under 0.08 Å, though the work there counts in the whole)": [null, null, 440, 173, 177, 243, 216, 184, 205, 230, 303, null, null, null], "its nearest atoms in r²SCAN, Å": {"at the start": ["1 Ir at 2.39", "1 Ir at 2.40", "1 Ir at 2.42", "1 Ir at 2.43", "1 Ir at 2.59", "1 Ir at 2.62", "1 Si at 2.63"], "at the top": ["2 Ir at 2.25", "1 Ir at 2.43", "1 Si at 2.43"]}, "the whole defect's resistivity, µΩ·cm per at.%": {"by our script, with Ziman's formula, along the jump": {"at the start": 329.0, "at the middle image": 374.0}}}, "doubts": ["Some of these results are doubtful; see the notes after them."], "series": ["The electrons' wind on the host atoms in conductors for wiring"], "structures, in r²SCAN": {"crystal": {"primitive vectors, Å": [[0.0, -3.2657, 0.0], [-5.5375, 0.0, 0.0], [0.0, 0.0, -6.2583]], "atoms, Å": ["Si -4.5337 -2.4493 -2.7296", "Si -1.0038 -0.8164 -3.5287", "Si -1.765 -2.4493 -0.3996", "Si -3.7726 -0.8164 -5.8587", "Ir -5.5312 -2.4493 -4.9746", "Ir -0.0064 -0.8164 -1.2837", "Ir -2.7624 -2.4493 -4.4129", "Ir -2.7751 -0.8164 -1.8454"], "supercell, in primitive vectors": [[-2, 2, 0], [-2, -2, 0], [-2, 0, 2]]}, "the jump's two sites, Å": [[-4.5337, -2.4493, -2.7296], [-6.5413, -4.0821, -3.5287]], "the atom and its nearest at the start, from its first site": ["Si -0.019 -0.215 -0.126", "Ir -0.983 1.344 1.407", "Ir -0.959 -1.666 1.535", "Ir 1.822 -0.172 -1.697", "Ir -0.955 -0.185 -2.366", "Ir 1.83 -1.705 0.897", "Ir 1.77 1.433 0.846", "Si -1.958 1.412 -0.841", "Si -0.013 -3.139 -0.101", "Si -0.03 3.158 0.076", "Si 0.718 1.492 -3.094", "Si 0.755 -1.683 -3.237", "Si 0.823 -1.663 3.14", "Si -2.702 -0.115 2.384", "Si 0.817 1.531 3.071", "Si 2.89 -0.064 2.311", "Ir -0.941 -3.19 -2.309", "Ir 1.842 -3.212 -1.709", "Si 3.654 -1.7 -0.784"], "the atom and its nearest at the top, from its first site": ["Si -1.151 -0.521 -0.156", "Ir -0.953 -1.798 1.681", "Ir -1.036 -0.227 -2.384", "Ir -1.035 1.394 1.336", "Si -2.047 1.596 -0.953", "Si 0.033 -3.144 -0.041", "Si -2.699 -0.093 2.374", "Ir -3.76 -1.654 0.905", "Ir -3.782 -0.112 -1.768", "Ir 1.775 -0.091 -1.654", "Ir -3.793 1.379 0.8", "Ir 1.813 -1.728 1.024", "Ir -0.934 -3.189 -2.282", "Si 0.718 -1.635 -3.202", "Ir 1.731 1.687 0.929", "Si -0.095 3.172 0.016", "Si 0.62 1.486 -3.089", "Si -2.732 -3.222 2.459", "Ir -3.757 -3.338 -1.741", "Si 0.883 -1.641 3.301", "Ir 1.834 -3.082 -1.656"]}, "notes_on_the_results": {"doubts": ["Even the cell's outer half moves by 0.12 Å (rms), so the strain fills the cell. The host may have distorted as a whole, and then neither K nor the energies are a lone jump's."]}, "run_times": ["r²SCAN relaxation of the perfect crystal (8 atoms): 26 s on 8 vCPUs (AMD EPYC).", "r²SCAN relaxations and nudged elastic band in the DFT code (127 atoms): 8,201 s on 16 vCPUs (AMD EPYC).", "r²SCAN single points along a jump, with their models in local orbitals, in the DFT code (127 atoms): 8,203 s on 32 vCPUs (Intel Xeon).", "PBEsol stresses of the perfect crystal, for its volume, in the DFT code (8 atoms): 37 s on 8 vCPUs (AMD EPYC).", "PBEsol single points along a jump, with their models in local orbitals, in the DFT code (127 atoms): 5,764 s on 32 vCPUs (Intel Xeon).", "RPBE stresses of the perfect crystal, for its volume, in the DFT code (8 atoms): 37 s on 8 vCPUs (AMD EPYC).", "RPBE single points along a jump, with their models in local orbitals, in the DFT code (127 atoms): 17,225 s on 32 vCPUs (Intel Xeon).", "LAK stresses of the perfect crystal, for its volume, in the DFT code (8 atoms): 60 s on 8 vCPUs (AMD EPYC).", "LAK single points along a jump, with their models in local orbitals, in the DFT code (127 atoms): 8,380 s on 32 vCPUs (AMD EPYC).", "r²SCAN residual resistivity in the DFT code (127 atoms): 647 s on 16 vCPUs (AMD EPYC)."]}